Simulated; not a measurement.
{"formula": "NaCdIn2", "space_group": "Cmcm", "property": "orbital make-up of the electronic states", "method": {"name": "r²SCAN, with Löwdin's projections of the states", "program": "our DFT code", "known_error": "In our tests on 61 crystals, our DFT code and VASP agreed within 0.05 eV on a centre and 1 point on a share nine times in ten, but another choice of orbitals often changes a share by 10 to 60% of itself, and typically moves a centre by 0.1 eV, or by 0.3 for an early metal's d and 0.7 for a metal's p."}, "notes": ["Our DFT code projects the states on free atoms' orbitals, made orthogonal by Löwdin's method, and our own script averages over energy, so counts and shares are approximate.", "A shell's centre is the mean energy of the middle 80% of its filled states, over all its element's atoms, and its marks are the means around their 10% and 90% points. Its count includes its share of the bonds, so a formally empty shell has one too.", "In our tests against measurement (in arXiv:1505.05245 and arXiv:2007.11150), r²SCAN put the d states of Zn and Cd 1.6 to 3.2 eV too high.", "Energies are from the Fermi level, and states are counted down to −17 eV. A shell may have gaps between its marks, so its centre is a mean and needn't be a level. Weight in a distant band can pull a mark far out, and the centre too.", "Densities of states are of both spins, and are converged to about 5%, except beside narrow peaks and in dips. Those at the Fermi level are averaged over about 0.1 eV, so beside a steep edge they take in its tail.", "The rest of the states lies in shells that aren't named, such as most elements' outer s, or in no orbital, as between the atoms. Most metals' empty p shells aren't projected on, so their neighbours' counts and shares take in part of that weight.", "These states are calculated without spin–orbit coupling, which would split In 5p."], "structure": {"cell": {"a": 4.809, "b": 11.104, "c": 7.685}, "sites": [["Na", "4c", 0, 0.0767, 0.25], ["Cd", "4c", 0, 0.7886, 0.25], ["In", "8f", 0, 0.3708, 0.0526]], "relaxed_in": "r²SCAN", "starting_structure": "a calculated one from the Alexandria database"}, "values": {"filled_shells": {"Cd 4d": {"electrons_per_atom": 9.9, "centre_eV": -9.33, "lower_mark_eV": -9.5, "upper_mark_eV": -9.2}, "In 5s": {"electrons_per_atom": 1.4, "centre_eV": -5.35, "lower_mark_eV": -8.3, "upper_mark_eV": -1.7}, "In 5p": {"electrons_per_atom": 2.5, "centre_eV": -2.53, "lower_mark_eV": -6.4, "upper_mark_eV": -0.5}}, "states_at_the_fermi_level_per_eV_per_atom": 0.23, "mean_states_per_eV_per_atom_in_ranges_from_the_fermi_level": {"−1.5 to 0 eV": 0.4, "−0.3 to 0 eV": 0.26, "0 to 0.3 eV": 0.24, "0 to 1.5 eV": 0.31}, "shares_at_the_fermi_level_percent": {"In 5p": 70, "In 5s": 15, "Cd 4d": 1, "the rest": 14}, "states_at_the_fermi_level_per_eV_per_atom_of_its_element": {"Cd 4d": 0.008, "In 5s": 0.068, "In 5p": 0.32}}, "ground_state": {"method": "r²SCAN", "program": "our DFT code", "energy_above_hull_meV_per_atom": 0, "magnetic_order": "none"}, "notes_on_the_results": {"notes": ["Within 1.5 eV of the Fermi level the density of states, per eV and atom and averaged over about 0.1 eV, is highest (0.50) at −1.10 eV. It stays above half of that from −1.98 to −0.12 eV, which reaches beyond those 1.5 eV. Within 1.5 eV of the Fermi level it is lowest (0.23) at the Fermi level."]}, "run_times": {"this_property": ["Our DFT code, r²SCAN single point with density of states (8 atoms, 320 k-points, 2,025-point k-mesh for the density of states): 23 s on 16 vCPUs (AMD EPYC)."]}}